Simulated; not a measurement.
{"series": "β-Hydride elimination from NiPr2 in M(NiPr2)3, in the gas", "what_changes": "the central atom, M", "about": "These values are gathered from the members' own records, and the series may have further members that aren't given here. A pair of members is compared in the methods that have both. The methods disagree on it if two put it in opposite orders, each by more than any stated margin, and it's otherwise too close to tell if one is within that margin. Signs are counted likewise. A percentage is null where the mean size is within the margin. Agreement between methods doesn't show that they're right.", "quantities": [{"quantity": "the reaction's enthalpy at 298 K, in kJ/mol", "methods_and_checks": ["Single points, in Gaussian bases, on PBE0-D3(BJ) structures, with shared vibrational and spin–orbit terms. CCSD(T) is in a triple-zeta basis, with MP2's correction to quadruple zeta. A member may never have been made. The check that follows covers only the members that are marked as within it. On 16 measured enthalpies of reductive elimination (of H2, CH4, SiH4 or a halogen, mostly from groups 13 and 14), ωB97M-V is off by a mean of 11 kJ/mol (3.7%), and passes the marks that were set beforehand."], "members": [{"member": "Sc(NiPr2)3", "ωB97M-V": 172.5, "PBE0-D3(BJ)": 180.0, "r²SCAN-D4": 172.4, "ωB97M(2)": 175.6}, {"member": "Y(NiPr2)3", "ωB97M-V": 178.8, "PBE0-D3(BJ)": 184.6, "r²SCAN-D4": 177.2, "ωB97M(2)": 180.5}, {"member": "La(NiPr2)3", "ωB97M-V": 182.9, "PBE0-D3(BJ)": 184.5, "r²SCAN-D4": 180.3, "ωB97M(2)": 182.4}, {"member": "B(NiPr2)3", "ωB97M-V": 90.6, "PBE0-D3(BJ)": 90.9, "r²SCAN-D4": 78.7, "ωB97M(2)": 84.4}, {"member": "Al(NiPr2)3", "ωB97M-V": 131.6, "PBE0-D3(BJ)": 130.2, "r²SCAN-D4": 122.1, "ωB97M(2)": 125.4}, {"member": "Ga(NiPr2)3", "ωB97M-V": 85.5, "PBE0-D3(BJ)": 86.1, "r²SCAN-D4": 75.5, "ωB97M(2)": 83.2}, {"member": "In(NiPr2)3", "ωB97M-V": 67.5, "PBE0-D3(BJ)": 68.5, "r²SCAN-D4": 59.3, "ωB97M(2)": 66.5}, {"member": "P(NiPr2)3", "ωB97M-V": 66.2, "PBE0-D3(BJ)": 61.8, "r²SCAN-D4": 48.2, "ωB97M(2)": 58.9}, {"member": "As(NiPr2)3", "ωB97M-V": 60.0, "PBE0-D3(BJ)": 55.6, "r²SCAN-D4": 42.3, "ωB97M(2)": 55.6}, {"member": "Sb(NiPr2)3", "ωB97M-V": 65.0, "PBE0-D3(BJ)": 66.0, "r²SCAN-D4": 56.8, "ωB97M(2)": 65.0}, {"member": "Bi(NiPr2)3", "ωB97M-V": 52.7, "PBE0-D3(BJ)": 56.0, "r²SCAN-D4": 46.4, "ωB97M(2)": 54.8}], "agreement": {"margin": 4.0, "all methods": {"on_each_member's_sign": {"agree": 11, "disagree": 0}, "on_each_pair's_order": {"agree": 47, "disagree": 1, "too_close_to_tell": 7}}, "PBE0-D3(BJ) against ωB97M-V": {"on_each_member's_sign": {"agree": 11, "disagree": 0}, "on_each_pair's_order": {"agree": 50, "disagree": 0, "too_close_to_tell": 5}, "mean_difference": 0.991, "mean_absolute_difference_as_percent_of_the_mean_size": 2.7, "mean_absolute_difference_in_changes_between_members_as_percent_of_their_mean_size": 7.3}, "r²SCAN-D4 against ωB97M-V": {"on_each_member's_sign": {"agree": 11, "disagree": 0}, "on_each_pair's_order": {"agree": 48, "disagree": 1, "too_close_to_tell": 6}, "mean_difference": -8.55, "mean_absolute_difference_as_percent_of_the_mean_size": 8.2, "mean_absolute_difference_in_changes_between_members_as_percent_of_their_mean_size": 11.9}, "ωB97M(2) against ωB97M-V": {"on_each_member's_sign": {"agree": 11, "disagree": 0}, "on_each_pair's_order": {"agree": 48, "disagree": 0, "too_close_to_tell": 7}, "mean_difference": -1.91, "mean_absolute_difference_as_percent_of_the_mean_size": 3.0, "mean_absolute_difference_in_changes_between_members_as_percent_of_their_mean_size": 7.5}}}, {"quantity": "the saddle point's enthalpy over the separate reactants at 298 K, in kJ/mol", "methods_and_checks": ["Single points, in Gaussian bases, on PBE0-D3(BJ) structures, with shared vibrational and spin–orbit terms. CCSD(T) is in a triple-zeta basis, with MP2's correction to quadruple zeta. A member may never have been made. The check that follows covers only the members that are marked as within it. A check on 9 measured activation energies (of β-hydride elimination from alkyls of B, Al and Ga, and of the decay of SiH4, Si2H6 and GeH4) missed its marks, as only 5 gave a saddle in PBE0. With ωB97M-V added for such saddles, 9 of the same cases give one, and ωB97M-V is off by a mean of 10 kJ/mol (6.3%), and most on Si2H6, whose saddle lies under its products. Its changes between like molecules are 83% off, and too few are clear for a verdict."], "members": [{"member": "Sc(NiPr2)3", "note": "In enthalpy the saddle lies below the separate products, so parting those takes more than this barrier.", "ωB97M-V": 85.5, "PBE0-D3(BJ)": 92.2, "r²SCAN-D4": 81.7, "ωB97M(2)": 89.6}, {"member": "Y(NiPr2)3", "note": "In enthalpy the saddle lies below the separate products, so parting those takes more than this barrier.", "ωB97M-V": 92.0, "PBE0-D3(BJ)": 96.5, "r²SCAN-D4": 85.9, "ωB97M(2)": 95.9}, {"member": "La(NiPr2)3", "note": "In enthalpy the saddle lies below the separate products, so parting those takes more than this barrier.", "ωB97M-V": 86.7, "PBE0-D3(BJ)": 93.0, "r²SCAN-D4": 86.6, "ωB97M(2)": 88.9}, {"member": "B(NiPr2)3", "ωB97M-V": 252.4, "PBE0-D3(BJ)": 249.7, "r²SCAN-D4": 237.8, "ωB97M(2)": 256.2}, {"member": "Al(NiPr2)3", "ωB97M-V": 137.7, "PBE0-D3(BJ)": 133.1, "r²SCAN-D4": 120.3, "ωB97M(2)": 140.0}, {"member": "Ga(NiPr2)3", "ωB97M-V": 150.6, "PBE0-D3(BJ)": 147.9, "r²SCAN-D4": 135.5, "ωB97M(2)": 153.4}, {"member": "In(NiPr2)3", "ωB97M-V": 130.4, "PBE0-D3(BJ)": 126.5, "r²SCAN-D4": 114.0, "ωB97M(2)": 130.3}, {"member": "P(NiPr2)3", "ωB97M-V": 330.6, "PBE0-D3(BJ)": 315.2, "r²SCAN-D4": 294.7, "ωB97M(2)": 324.0}, {"member": "As(NiPr2)3", "ωB97M-V": 273.2, "PBE0-D3(BJ)": 252.1, "r²SCAN-D4": 233.4, "ωB97M(2)": 263.2}, {"member": "Sb(NiPr2)3", "ωB97M-V": 231.7, "PBE0-D3(BJ)": 211.6, "r²SCAN-D4": 195.8, "ωB97M(2)": 225.1}, {"member": "Bi(NiPr2)3", "ωB97M-V": 186.5, "PBE0-D3(BJ)": 170.5, "r²SCAN-D4": 154.9, "ωB97M(2)": 180.4}], "agreement": {"margin": 4.0, "all methods": {"on_each_member's_sign": {"agree": 11, "disagree": 0}, "on_each_pair's_order": {"agree": 52, "disagree": 1, "too_close_to_tell": 2}}, "PBE0-D3(BJ) against ωB97M-V": {"on_each_member's_sign": {"agree": 11, "disagree": 0}, "on_each_pair's_order": {"agree": 52, "disagree": 0, "too_close_to_tell": 3}, "mean_difference": -6.27, "mean_absolute_difference_as_percent_of_the_mean_size": 5.3, "mean_absolute_difference_in_changes_between_members_as_percent_of_their_mean_size": 12.3}, "r²SCAN-D4 against ωB97M-V": {"on_each_member's_sign": {"agree": 11, "disagree": 0}, "on_each_pair's_order": {"agree": 52, "disagree": 1, "too_close_to_tell": 2}, "mean_difference": -19.7, "mean_absolute_difference_as_percent_of_the_mean_size": 11.1, "mean_absolute_difference_in_changes_between_members_as_percent_of_their_mean_size": 16.7}, "ωB97M(2) against ωB97M-V": {"on_each_member's_sign": {"agree": 11, "disagree": 0}, "on_each_pair's_order": {"agree": 54, "disagree": 0, "too_close_to_tell": 1}, "mean_difference": -0.936, "mean_absolute_difference_as_percent_of_the_mean_size": 2.5, "mean_absolute_difference_in_changes_between_members_as_percent_of_their_mean_size": 6.1}}}]}